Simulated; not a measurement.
{"series": "Guests making the same hops into vacancies of amorphous Ta₄₀W₃₅Si₂₅, in which only the guest changes", "guest": "B", "host": "amorphous Ta₄₀W₃₅Si₂₅", "what": "One B atom on a site of Ta or W, hopping into a vacancy of that site's element beside it. A real glass needn't diffuse by vacancies, which can close up, above all when it's warm.", "method": "Plane-wave PAW DFT in our DFT code, in neutral cells at the host's own lattice, with a Gaussian smearing of 0.1 eV and no vibrational terms. r²SCAN relaxed the atoms to about 0.025 eV/Å, and ran climbing-image elastic bands to 0.06, at the one k-point (¼, ¼, ¼) and without the program's default test that a top has only one unstable direction. Its energies are single points with a search for lower electronic states, on a shifted 2×2×2 mesh, with a smooth cutoff centred on 510 eV, and are extrapolated to no smearing. PBEsol and RPBE have the same structures, scaled to the host's volume in that functional, with no relaxation or search of their own, so a very low barrier can come out negative. They start from r²SCAN's state, or for a foreign guest from V to Ni afresh, with a moment on it.", "search": "The learned potential PET-MAD-S 1.6 tried 24 random vacancies, each with up to three of its nearest like atoms. 22 stayed open at both ends of a hop with a barrier, and each took its easiest such hop. r²SCAN ran 12 of them for the host's own atom, and these are among those that it confirmed. So they aren't a fair sample of all its sites, and probably favour that atom over a guest. A guest starts from that atom's band. The potential also relaxed three bowed paths for it, and r²SCAN ran the lowest that went another way, if that was about as low. Other neighbours' hops, and the vacancy's way back round the guest, weren't tried.", "definitions": "The substitution energy is that of exchanging a host atom for the guest, with both elements as reservoirs. It and the binding count from any lower state to which the host relaxed once its atom was put back (host_settled_by_eV). A vacancy's formation energy is against its own element too. The binding is positive where the guest makes the vacancy cheaper to form. The barrier is the path's top over its start. The activation over the host's own atom is the guest's barrier, less that atom's on the same hop and less the binding. An element's reference is its crystal, relaxed in each functional: α-rhombohedral B; body-centred cubic Ta; body-centred cubic W. A rate is (kT/h) exp(−barrier/kT), with that prefactor assumed, for a guest that is already at the start. It ignores the hop back, and so is no rate of diffusion. Neighbours lie within 0.45 Å of the sum of the two covalent radii. Charges and volumes are Bader's, and are null where the program warned of unstable basins at or beside the guest, and for Be, whose charges proved erratic. Moments are Hirshfeld's, and in a host that is otherwise no magnet a small one on the cell alone may be an artefact. atoms_near lists those within 3.6 Å of the guest, by their x, y and z from it in Å. band is at the one k-point, and gives each image's distance of the guest from its start in Å, and its energy in eV. Of the other bands, an unfinished one was usually stopped as too high, so its top is no saddle, and one to no well ends under 0.05 eV below its top. band's_warnings are the program's own codes. estimated_change_at_a_relaxed_volume_eV comes from the pressures and the bulk modulus, and isn't included in any value.", "lab_check": "This sort of host hasn't been checked. In metallic glasses, changes between guests in the main method's mean activation over the host's own atom missed those in measured activation energies of diffusion by 105% of their size.", "known_errors": "Sites differ, and one guest's barriers in one host scatter by a median 60% of their mean. A missed path leaves a barrier too high. Twice as many bowed paths from another seed moved 48 barriers by a mean of 0.000 eV (0.0% of their mean size). Going from the one k-point to the mesh moved 1309 barriers of voids and vacancies by a mean of 0.05 eV (5% of their mean size), and a 3×3×3 mesh then moved 16 voids' barriers by a mean of 0.02 eV (1% of their mean size). VASP's r²SCAN, on the same structures, differed from 23 barriers by a mean of 0.005 eV (0.5% of their mean size). The test of a top's order left 13 voids' barriers unchanged, 12 of them in metallic glasses. Three more, in trial cells of nitrides, gave no comparison, as the repeat found a lower start. No larger cell was tried.", "the_host": {"cells": "3 periodic cells with no surface, chosen from four or five for a low energy and no strong Bragg peak, though so small a cell can be partly ordered or demixed. Learned potentials quenched them from the melt (NEP89, under 1 GPa, at about 4 and 60 K/ps). The learned PET-MAD-S 1.6 annealed each briefly and kept whichever of 570 or more local disturbances, swaps of unlike atoms among them, lowered it, and r²SCAN relaxed it to about zero stress. Such a glass can still settle further, and a deposited film can be more porous, less pure or crystalline.", "atoms_in_a_cell": {"Si": 25, "Ta": 40, "W": 35}, "in_r²SCAN_without_spin": {"density_g_cm3": 14.7, "one_cell's_rough_bulk_modulus_GPa": 240, "states_at_the_Fermi_level_per_eV_and_atom": 0.52, "mean_Bader_charges_e": {"Si": -0.92, "Ta": 0.78, "W": -0.23}}}, "over_the_hops": {"on_Ta_sites": {"substitution_energy_eV": {"count": 2, "mean": {"r²SCAN": 1.89, "PBEsol": 1.82, "RPBE": 1.74}, "r²SCAN's_range": [1.4, 2.38], "r²SCAN's_standard_error": 0.49, "methods'_agreement_beyond_0.05_eV": {"on_each_member's_sign": {"agree": 2, "disagree": 0}, "on_each_pair's_order": {"agree": 1, "disagree": 0}}}, "binding_to_the_vacancy_eV": {"count": 1, "mean": {"r²SCAN": -0.16, "PBEsol": -0.18, "RPBE": -0.17}, "methods'_agreement_beyond_0.05_eV": {"on_each_member's_sign": {"agree": 1, "disagree": 0}}}, "barrier_eV": {"count": 1, "mean": {"r²SCAN": 0.75, "PBEsol": 0.72, "RPBE": 0.63}, "methods'_agreement_beyond_0.05_eV": {"on_each_member's_sign": {"agree": 1, "disagree": 0}}}, "activation_over_the_host's_own_atom_eV": {"count": 1, "mean": {"r²SCAN": -0.5, "PBEsol": -0.44, "RPBE": -0.45}, "methods'_agreement_beyond_0.05_eV": {"on_each_member's_sign": {"agree": 1, "disagree": 0}}}}, "on_W_sites": {"substitution_energy_eV": {"count": 2, "mean": {"r²SCAN": 0.42, "PBEsol": 0.41, "RPBE": 0.38}, "r²SCAN's_range": [-0.05, 0.9], "r²SCAN's_standard_error": 0.47, "methods'_agreement_beyond_0.05_eV": {"on_each_member's_sign": {"agree": 2, "disagree": 0}, "on_each_pair's_order": {"agree": 1, "disagree": 0}}}, "binding_to_the_vacancy_eV": {"count": 1, "mean": {"r²SCAN": 0.61, "PBEsol": 0.66, "RPBE": 0.57}, "methods'_agreement_beyond_0.05_eV": {"on_each_member's_sign": {"agree": 1, "disagree": 0}}}, "barrier_eV": {"count": 2, "mean": {"r²SCAN": 1.02, "PBEsol": 0.99, "RPBE": 0.96}, "r²SCAN's_range": [0.56, 1.48], "r²SCAN's_standard_error": 0.46, "methods'_agreement_beyond_0.05_eV": {"on_each_member's_sign": {"agree": 2, "disagree": 0}, "on_each_pair's_order": {"agree": 1, "disagree": 0}}}, "activation_over_the_host's_own_atom_eV": {"count": 1, "mean": {"r²SCAN": -1.91, "PBEsol": -1.82, "RPBE": -1.78}, "methods'_agreement_beyond_0.05_eV": {"on_each_member's_sign": {"agree": 1, "disagree": 0}}}}}, "hops": [{"hop": 1, "cell": 1, "between_sites_of": "Ta", "no_barrier": "Beside this guest, a host atom (Si) moved into the vacancy, so the guest doesn't make this hop.", "left_the_site": "With no vacancy beside it, the guest slid 1.3 Å off the site.", "no_binding": "The vacancy didn't stay open beside this guest.", "substitution_energy_eV": {"r²SCAN": 1.4, "PBEsol": 1.36, "RPBE": 1.29}, "barrier_of_the_host's_own_atom_eV": {"r²SCAN": 0.47, "PBEsol": 0.41, "RPBE": 0.42}, "vacancy's_formation_energy_with_no_guest_eV": {"r²SCAN": 3.08, "PBEsol": 3.1, "RPBE": 2.87}, "in_r²SCAN": {"with_no_vacancy": {"distance_from_the_site_Å": 1.3, "neighbours": {"Si": {"count": 1, "shortest_Å": 2.23, "mean_Å": 2.23}, "Ta": {"count": 2, "shortest_Å": 2.32, "mean_Å": 2.34}, "W": {"count": 2, "shortest_Å": 2.22, "mean_Å": 2.24}}, "charge_e": -1.07, "volume_Å³": 11.8, "moment_μB": 0.0}, "at_the_start": {"neighbours": {"Si": {"count": 1, "shortest_Å": 2.04, "mean_Å": 2.04}, "Ta": {"count": 1, "shortest_Å": 2.29, "mean_Å": 2.29}, "W": {"count": 2, "shortest_Å": 2.12, "mean_Å": 2.13}}, "charge_e": -1.14, "volume_Å³": 13.3, "moment_μB": 0.0, "atoms_near": "Si -0.33 -1.38 -1.46; W 1.71 0.60 -1.10; W -2.02 -0.62 0.28; Ta -0.57 2.17 0.47; Si -1.05 0.16 2.53; W 2.22 1.74 1.30; Si 3.21 -0.44 0.71; Ta -2.89 1.38 -1.19; Si 0.07 2.03 -2.75; Ta -1.16 -2.71 1.83"}}}, {"hop": 2, "cell": 1, "between_sites_of": "W", "left_the_site": "With no vacancy beside it, the guest slid 1.2 Å off the site.", "no_binding": "Beside the vacancy the guest led to an arrangement that is lower for the host's own atom too, and that gain would count as binding.", "doubts": ["At the start, the guest lies over 1 Å from its place in the hop of the host's own atom.", "Some of these results are doubtful; see the notes after them."], "barrier_eV": {"r²SCAN": 0.56, "PBEsol": 0.4, "RPBE": 0.54}, "end_over_start_eV": {"r²SCAN": -0.3, "PBEsol": -0.38, "RPBE": -0.26}, "substitution_energy_eV": {"r²SCAN": -0.05, "PBEsol": -0.07, "RPBE": -0.13}, "barrier_of_the_host's_own_atom_eV": {"r²SCAN": 0.33, "PBEsol": 0.24, "RPBE": 0.26}, "vacancy's_formation_energy_with_no_guest_eV": {"r²SCAN": 2.27, "PBEsol": 2.39, "RPBE": 2.11}, "log10_of_the_hop's_rate_per_s": {"100 °C": {"r²SCAN": 5.4, "PBEsol": 7.5, "RPBE": 5.6, "spread": 2.1}, "400 °C": {"r²SCAN": 9.0, "PBEsol": 10.1, "RPBE": 9.1, "spread": 1.1}}, "in_r²SCAN": {"with_no_vacancy": {"distance_from_the_site_Å": 1.2, "neighbours": {"Si": {"count": 1, "shortest_Å": 2.25, "mean_Å": 2.25}, "Ta": {"count": 3, "shortest_Å": 2.21, "mean_Å": 2.23}, "W": {"count": 2, "shortest_Å": 2.23, "mean_Å": 2.25}}, "charge_e": -1.43, "volume_Å³": 11.3, "moment_μB": 0.0}, "at_the_start": {"neighbours": {"Si": {"count": 1, "shortest_Å": 2.13, "mean_Å": 2.13}, "Ta": {"count": 3, "shortest_Å": 2.19, "mean_Å": 2.3}, "W": {"count": 1, "shortest_Å": 2.18, "mean_Å": 2.18}}, "charge_e": -1.38, "volume_Å³": 13.7, "moment_μB": 0.0, "atoms_near": "Si -0.65 1.09 -1.71; W 0.46 -1.18 1.77; Ta -1.34 -1.52 -0.84; Ta 1.16 1.48 1.24; Ta -1.83 0.53 1.56; Si 0.71 -2.93 -0.31; Ta 0.59 -1.08 -3.14; W -3.37 0.33 -0.75; Si -2.45 2.51 -0.08"}, "at_the_top": {"neighbours": {"Si": {"count": 1, "shortest_Å": 2.35, "mean_Å": 2.35}, "Ta": {"count": 3, "shortest_Å": 2.4, "mean_Å": 2.53}, "W": {"count": 1, "shortest_Å": 2.48, "mean_Å": 2.48}}, "charge_e": -0.87, "volume_Å³": 14.2, "moment_μB": 0.0, "atoms_near": "Si -1.47 1.18 -1.40; Ta 0.44 1.35 1.94; Ta -1.93 -1.40 -0.35; W -0.40 -1.18 2.14; Ta -0.17 -1.02 -2.57; W 2.64 1.43 0.34; Si -0.11 -3.07 0.23; Si 0.71 3.27 -0.05; Ta 1.00 2.08 -2.45; Ta -2.60 0.50 2.08; W 2.61 -0.34 -2.23; Ta 2.72 -0.66 2.23"}, "moving_most_across_the_top": "the guest", "at_the_end": {"neighbours": {"Si": {"count": 1, "shortest_Å": 2.2, "mean_Å": 2.2}, "Ta": {"count": 5, "shortest_Å": 2.38, "mean_Å": 2.62}, "W": {"count": 1, "shortest_Å": 2.24, "mean_Å": 2.24}}, "charge_e": -1.18, "volume_Å³": 13.5, "moment_μB": 0.0}, "jump_Å": 2.03, "neighbours_left_behind": 2, "other_atoms_that_moved_over_1_Å": [], "band": [[0.0, 0.0], [0.2, 0.1], [1.0, 0.63], [1.7, 0.15], [2.1, -0.13], [2.3, 0.04], [2.8, -0.54], [3.2, -0.97], [2.4, 0.01], [2.1, -0.19], [2.0, -0.29]], "band's_warnings": ["neb_end_point"], "other_bands'_tops_eV": ["0.63"], "moved_with_spin": false, "rise_in_the_cell's_pressure_from_start_to_top_GPa": -0.67, "estimated_change_at_a_relaxed_volume_eV": {"barrier": -0.05}}, "notes_on_the_results": {"doubts": ["Between its ends the band dips 0.7 eV below both, so the barrier isn't that of leaving the lowest state on the way."]}}, {"hop": 3, "cell": 2, "between_sites_of": "W", "barrier_eV": {"r²SCAN": 1.48, "PBEsol": 1.57, "RPBE": 1.38}, "end_over_start_eV": {"r²SCAN": 0.19, "PBEsol": 0.31, "RPBE": 0.17}, "substitution_energy_eV": {"r²SCAN": 0.9, "PBEsol": 0.9, "RPBE": 0.89}, "binding_to_the_vacancy_eV": {"r²SCAN": 0.61, "PBEsol": 0.66, "RPBE": 0.57}, "activation_over_the_host's_own_atom_eV": {"r²SCAN": -1.91, "PBEsol": -1.82, "RPBE": -1.78}, "barrier_of_the_host's_own_atom_eV": {"r²SCAN": 2.77, "PBEsol": 2.74, "RPBE": 2.59}, "vacancy's_formation_energy_with_no_guest_eV": {"r²SCAN": 1.08, "PBEsol": 1.14, "RPBE": 1.03}, "log10_of_the_hop's_rate_per_s": {"100 °C": {"r²SCAN": -7.1, "PBEsol": -8.4, "RPBE": -5.7, "spread": 2.7}, "400 °C": {"r²SCAN": 2.1, "PBEsol": 1.4, "RPBE": 2.8, "spread": 1.4}}, "in_r²SCAN": {"with_no_vacancy": {"distance_from_the_site_Å": 0.9, "neighbours": {"Si": {"count": 1, "shortest_Å": 2.27, "mean_Å": 2.27}, "Ta": {"count": 3, "shortest_Å": 2.35, "mean_Å": 2.48}, "W": {"count": 3, "shortest_Å": 2.33, "mean_Å": 2.44}}, "charge_e": -1.11, "volume_Å³": 12.0, "moment_μB": 0.0}, "at_the_start": {"neighbours": {"Si": {"count": 1, "shortest_Å": 2.14, "mean_Å": 2.14}, "Ta": {"count": 4, "shortest_Å": 2.36, "mean_Å": 2.62}, "W": {"count": 3, "shortest_Å": 2.37, "mean_Å": 2.44}}, "charge_e": -1.23, "volume_Å³": 12.1, "moment_μB": 0.0, "atoms_near": "Si -0.38 -1.92 -0.88; Ta -2.21 -0.67 0.48; W -0.41 1.20 2.00; W 1.98 0.93 0.92; Ta 0.25 -1.63 1.82; W -1.46 2.10 -0.31; Ta 2.19 -1.66 -0.27; Ta -1.27 0.38 -2.56; Si 3.04 0.72 -1.38; Ta 0.84 2.76 -1.91; Si 0.78 3.37 0.60"}, "at_the_top": {"neighbours": {"Si": {"count": 1, "shortest_Å": 2.02, "mean_Å": 2.02}, "Ta": {"count": 3, "shortest_Å": 2.2, "mean_Å": 2.31}}, "charge_e": -1.37, "volume_Å³": 14.0, "moment_μB": 0.0, "atoms_near": "Si -1.20 -1.24 1.05; Ta 0.84 0.99 -1.77; Ta 1.42 -1.09 1.52; Ta -1.98 1.01 -0.83; Si 2.10 1.34 0.43; W 1.57 -1.76 -1.92; W 1.11 1.51 2.80; Ta -0.38 -3.40 -0.43; Ta -0.07 3.45 -0.16"}, "moving_most_across_the_top": "the guest", "at_the_end": {"neighbours": {"Si": {"count": 1, "shortest_Å": 2.08, "mean_Å": 2.08}, "Ta": {"count": 5, "shortest_Å": 2.28, "mean_Å": 2.61}, "W": {"count": 1, "shortest_Å": 2.27, "mean_Å": 2.27}}, "charge_e": -1.39, "volume_Å³": 13.3, "moment_μB": 0.0}, "jump_Å": 3.07, "neighbours_left_behind": 5, "other_atoms_that_moved_over_1_Å": [], "band": [[0.0, 0.0], [0.3, 0.09], [0.9, 0.39], [1.2, 0.49], [1.5, 0.62], [1.7, 1.1], [2.1, 1.49], [2.4, 1.23], [2.8, 0.45], [3.1, 0.15]], "moved_with_spin": false, "rise_in_the_cell's_pressure_from_start_to_top_GPa": 0.62, "estimated_change_at_a_relaxed_volume_eV": {"barrier": 0.07}}}, {"hop": 4, "cell": 3, "between_sites_of": "Ta", "left_the_site": "With no vacancy beside it, the guest slid 1.1 Å off the site.", "doubts": ["At the start, the guest lies over 1 Å from its place in the hop of the host's own atom."], "barrier_eV": {"r²SCAN": 0.75, "PBEsol": 0.72, "RPBE": 0.63}, "end_over_start_eV": {"r²SCAN": -0.83, "PBEsol": -0.85, "RPBE": -0.9}, "substitution_energy_eV": {"r²SCAN": 2.38, "PBEsol": 2.27, "RPBE": 2.2}, "binding_to_the_vacancy_eV": {"r²SCAN": -0.16, "PBEsol": -0.18, "RPBE": -0.17}, "activation_over_the_host's_own_atom_eV": {"r²SCAN": -0.5, "PBEsol": -0.44, "RPBE": -0.45}, "barrier_of_the_host's_own_atom_eV": {"r²SCAN": 1.41, "PBEsol": 1.34, "RPBE": 1.25}, "vacancy's_formation_energy_with_no_guest_eV": {"r²SCAN": 2.66, "PBEsol": 2.61, "RPBE": 2.42}, "log10_of_the_hop's_rate_per_s": {"100 °C": {"r²SCAN": 2.7, "PBEsol": 3.1, "RPBE": 4.4, "spread": 1.7}, "400 °C": {"r²SCAN": 7.5, "PBEsol": 7.7, "RPBE": 8.5, "spread": 1.0}}, "in_r²SCAN": {"with_no_vacancy": {"distance_from_the_site_Å": 1.1, "neighbours": {"Si": {"count": 2, "shortest_Å": 2.06, "mean_Å": 2.15}, "Ta": {"count": 4, "shortest_Å": 2.51, "mean_Å": 2.63}, "W": {"count": 3, "shortest_Å": 2.53, "mean_Å": 2.65}}, "charge_e": -1.21, "volume_Å³": 12.4, "moment_μB": 0.0}, "at_the_start": {"neighbours": {"Si": {"count": 2, "shortest_Å": 2.07, "mean_Å": 2.08}, "Ta": {"count": 3, "shortest_Å": 2.41, "mean_Å": 2.54}, "W": {"count": 2, "shortest_Å": 2.5, "mean_Å": 2.56}}, "charge_e": -1.38, "volume_Å³": 13.3, "moment_μB": 0.0, "atoms_near": "Si 1.52 -1.34 -0.41; Si -2.05 -0.03 -0.38; Ta -0.92 -1.87 1.22; W -1.24 0.84 2.00; Ta -0.65 -1.44 -1.96; W 1.41 -0.74 2.09; Ta -0.83 1.67 -1.96; W 1.41 0.15 -2.57; Si 0.26 2.88 1.58; Si 2.46 1.76 1.52; W -2.02 2.86 0.33"}, "at_the_top": {"neighbours": {"Si": {"count": 2, "shortest_Å": 2.06, "mean_Å": 2.1}, "W": {"count": 2, "shortest_Å": 2.21, "mean_Å": 2.38}}, "charge_e": -0.93, "volume_Å³": 14.1, "moment_μB": 0.0, "atoms_near": "Si -0.35 -2.02 -0.19; Si 0.73 1.16 1.65; W -0.22 -0.33 -2.18; W -0.30 -1.19 2.24; W 2.13 -1.89 -1.60; Ta 0.12 2.54 -2.09; Si -1.41 2.38 1.84; Ta -2.50 1.31 -1.93; Si -3.47 -0.28 -0.17; W 2.23 0.56 -2.64; W 1.95 -2.82 0.74; W 0.47 3.46 0.58; W 2.73 2.20 -0.59"}, "moving_most_across_the_top": "the guest", "at_the_end": {"neighbours": {"Si": {"count": 1, "shortest_Å": 2.14, "mean_Å": 2.14}, "W": {"count": 5, "shortest_Å": 2.22, "mean_Å": 2.38}}, "charge_e": -1.08, "volume_Å³": 11.2, "moment_μB": 0.0}, "jump_Å": 3.64, "neighbours_left_behind": 7, "other_atoms_that_moved_over_1_Å": [], "band": [[0.0, 0.0], [0.1, 0.07], [0.8, 0.58], [1.8, 0.76], [2.7, -0.32], [3.1, -0.86], [3.6, -0.82]], "band's_warnings": ["neb_end_point"], "other_bands'_tops_eV": ["0.85"], "moved_with_spin": false, "rise_in_the_cell's_pressure_from_start_to_top_GPa": 0.05, "estimated_change_at_a_relaxed_volume_eV": {"barrier": 0.0}}, "notes_on_the_results": {"doubts": ["At the end, a host atom lies over 1 Å from its place in the hop of the host's own atom."]}}], "run_times": ["r²SCAN relaxations and elastic bands in our DFT code, for a hop into a vacancy, 6 runs (99 atoms): 34 to 98 s each on one H100.", "searches for lower electronic states, and single points in r²SCAN, PBEsol and RPBE, in our DFT code, 6 runs (99 to 100 atoms): 38 to 137 s each on one H200.", "a search for paths on the learned potential PET-MAD-S 1.6, 4 runs (99 atoms): 589 to 633 s each on 4 vCPUs (Intel Xeon).", "searches for lower electronic states, and single points in r²SCAN, PBEsol and RPBE, in our DFT code, 9 runs (99 to 100 atoms): 43 to 125 s each on one H100.", "r²SCAN relaxations in our DFT code, of a guest on the host's site, 4 runs (100 atoms): 305 to 378 s each on 8 vCPUs (AMD EPYC 9755).", "r²SCAN relaxations and elastic bands in our DFT code, for a hop into a vacancy, 2 runs (99 atoms): 36 to 38 s each on one H200.", "r²SCAN relaxation of an element's crystal in our DFT code, 3 runs (1 to 12 atoms): 8 to 11 s each on 8 vCPUs (AMD EPYC).", "PBEsol relaxation of an element's crystal in our DFT code, 3 runs (1 to 12 atoms): 7 to 8 s each on 8 vCPUs (AMD EPYC).", "RPBE relaxation of an element's crystal in our DFT code, 3 runs (1 to 12 atoms): 7 to 9 s each on 8 vCPUs (AMD EPYC)."]}